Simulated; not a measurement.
{"step": "Ru(tmm)(CO)3* → Ru(CO)3* + tmm*", "covered_by": "O*, 15 in the cell, or 8.9 a nm²", "abbreviations": {"tmm": "trimethylenemethane, C4H6"}, "face": "Ru(10-15)", "about": "Part of a network of reactions for the thermal atomic layer deposition of Ru on itself. The slab was cut from the crystal at rev-vdW-DF2's lattice (a = 2.711, c = 4.276 Å), and is 7.2 Å thick, with its lowest 50% of atoms held. It has narrow (0001) terraces, between steps of both close-packed sorts. In rev-vdW-DF2's tests of this slab with Cl, CO and an adatom, a finer k-mesh than the energies' moved an energy of adsorption by up to 0.01 eV (0.6%), a wider cell (where the site was the same) by 0.01 eV (0.6%), and more held layers by 0.13 eV (7.0%), where the percentages are of those energies' mean size.", "method": "Plane-wave PAW DFT in our DFT code. rev-vdW-DF2 made the structures and vibrations, from starts that learned potentials proposed, and r²SCAN+rVV10, optB88-vdW and RPBE are single points on those structures. optB88-vdW is close kin to rev-vdW-DF2, so their agreement shows little. RPBE has no dispersion, so it binds large fragments too weakly, to the slab and to each other. A star marks what is adsorbed. Energies are electronic, with no zero-point energy unless they say so. PET-MAD ran with D3 dispersion. The slab is Ru100, with its lowest 50 atoms held, in a cell of 1.69 nm² by 25 Å, with a dipole correction. Its k-mesh is 2×2 shifted for structures and 2×2 shifted for energies, which are extrapolated from a Gaussian smearing of 0.2 eV. Each energy had a search for lower electronic states. rev-vdW-DF2's also tested for a magnet, and the other methods have spin only where it found one. In a bond or a structure the slab's atoms are marked (s) and the layer's (l), and z is from the slab's highest atom under the layer alone. Atoms count as bonded within 1.22 times the sum of their covalent radii plus 0.1 Å, and hollows of different stacking aren't told apart. Wavenumbers are with the slab held still, so by the reduced mass the stretch of a bond to one of its atoms is too low, by up to about half where that atom is much the lighter. The layer is held still too, so the stretch of a heavy atom's bond to one of its light atoms can be several times too low. The layer's copies are spectators, and whatever the equation names is added to them. Every structure has that same count, which stay whole on the slab but are arranged anew, and its energy is taken against the layer alone, as its own search arranged it, which needn't be the lowest way. What is added can squeeze the spectators into the rest of a small cell, which can cost more than on a wide face at this coverage. Only a metal atom that is added, bare or in a complex, may bond to spectators, and not if one of its ligands is their like. Any other bond to one counts as another species, and so as another step. Whether such a layer would form, or last at a process's temperature, isn't tested here. Each reactant and product is at its lowest found, in a cell of its own with the whole layer. But Ru(tmm)(CO)3* was sought by landing the free molecule, so a lower form may lie behind a barrier. A path may pass through such a form, and the values still count from the given one.", "the_layer_alone_in_rev-vdW-DF2": {"copies_by_their_bonds": {"O to 3 Ru": 12, "O to 2 Ru": 3}}, "search": "The learned potential PET-MAD began 32 scans, tried tops in 96 further arrangements of the spectators, and refined the lowest. Another search began from a low pose of Ru(tmm)(CO)3* that DFT had relaxed. DFT tried only the lowest few paths, and a lower one may exist. Moves between sites, of the spectators too, are taken to be faster than the step.", "known_errors": ["Against 15 barriers of small molecules on Ru, Rh, Ir and NiAl, derived from measurements (three are those of functionals that match molecular beams, one of them RPBE), the mean absolute error was 0.41 eV (46% of the mean size) in rev-vdW-DF2, 0.50 (55%) in r²SCAN+rVV10, 0.35 (39%) in optB88-vdW and 0.16 (18%) in RPBE. On average rev-vdW-DF2 put the 7 from the gas 0.56 eV (77%) too low, the 5 splittings on the surface 0.29 eV (31%) too low and the 3 recombinations 0.28 eV (22%) too high. In rev-vdW-DF2, 29 differences between them of over 0.2 eV (0.87 on average) were 58% off, and 86% had the right sign. So rev-vdW-DF2 missed our pass mark (0.2 eV and 25%, with differences under 50% off and 85% right in sign). RPBE met it. Trends between faces are barely tested. No measured case had a halogen, a precursor or a large ligand, or was on Mo or a silicide.", "In all 26 whole reactions that were checked against tabulated enthalpies (of metal halides, carbonyls and RuO₄), all four methods put the way from the gaseous precursor to the film too far uphill, by a mean 1.6 to 1.9 eV a molecule (47% to 57% of the mean size). Their spread doesn't show this error, and how it's shared among the steps is unknown.", "That check is of clean faces. Among spectators only two values were checked, water's binding among O on Ru and CO's barrier to burning among O on Rh (with 0.44 of a layer, against the measured 0.5), and the mean absolute error was 0.18 eV (20% of the mean size) in rev-vdW-DF2, 0.33 (37%) in r²SCAN+rVV10, 0.18 (21%) in optB88-vdW and 0.27 (30%) in RPBE. These are too few for a pass.", "A lower arrangement may exist. A fragment that is no step's reactant has seldom had such a start.", "Of 161 random states and tops on covered faces, a search twice as long from another seed found one lower by over 0.1 eV for 29 (18%), by 1.12 eV at most, and only a higher one for 25. It found one for 1 of the 2 that had none.", "In 14 random cases with no spin in the narrower cells, VASP's r²SCAN+rVV10 gave the saddles' heights over their two ends within 0.008 eV of this program's on average (1.0% of their mean size), and 0.04 eV at worst."], "outcome": "The top is a saddle that was converged on DFT's forces, with a negative curvature along its mode. DFT relaxations from its two sides gave the structures before and after it. Those could stop at 0.05 eV/Å, so either may be a shelf and no true minimum.", "top_above_the_reactants_eV": {"covered": {"rev-vdW-DF2": 1.14, "r²SCAN+rVV10": 1.18, "optB88-vdW": 1.04, "RPBE": 0.95, "range": "0.23 eV, 21% of their mean size (0.14 eV without RPBE)"}, "clean": {"rev-vdW-DF2": 0.25, "r²SCAN+rVV10": 0.26, "optB88-vdW": 0.34, "RPBE": 0.19}}, "top_above_the_free_molecule_eV": {"covered": {"r²SCAN+rVV10": -2.22, "optB88-vdW": -1.67, "RPBE": 0.87, "signs": "differ, but only by RPBE's"}, "clean": {"rev-vdW-DF2": -4.52, "r²SCAN+rVV10": -5.17, "optB88-vdW": -4.24, "RPBE": -2.05}}, "rise_of_the_top_from_the_clean_face_eV": {"rev-vdW-DF2": 2.75, "r²SCAN+rVV10": 2.95, "optB88-vdW": 2.57, "RPBE": 2.92, "range": "0.38 eV, 14% of their mean size (0.38 eV without RPBE)", "signs": "agree"}, "entrance": "PET-MAD pressed the molecule through the layer onto the slab and lifted it off in several ways, and DFT relaxed only the highest point of the lowest one or two, with the height of its centre held and springs that keep its bonds from stretching far, which can raise it. A point whose layer then moved by over 0.8 Å is passed over, so the easiest way in may be lower. It lay 3.6 Å from the slab, and at -0.38 eV against the free molecule in rev-vdW-DF2. So no clear barrier over the gas was seen, but the potential may hide one further in.", "rates": {"about": "By transition-state theory, at kT/h over the highest in free energy of the top and the two sides, with no tunnelling, diffusion or count of equivalent paths. Where two fragments meet, a constant is per site, and is to be multiplied by both coverages. The adsorbate's atoms vibrate harmonically on a rigid slab, with imaginary modes and those under 50 cm⁻¹ raised to that, which understates the entropy of what is loosely bound. They leave out the layer's own vibrations and the entropy of its arrangements. The products apart have no energy here, so no rise to them is counted.", "°C": [200, 300, 400], "forward": {"rev-vdW-DF2_zero_point_change_to_the_top_eV": -0.06, "rev-vdW-DF2_prefactor_over_the_top_at_300_°C_per_s": "5.0e+13", "log10_rate_constant_per_s": {"rev-vdW-DF2": [2.1, 4.2, 5.7], "r²SCAN+rVV10": [1.7, 3.9, 5.4], "optB88-vdW": [3.2, 5.1, 6.5], "RPBE": [4.1, 5.9, 7.1], "range": [2.4, 2.0, 1.7], "range_without_RPBE": [1.5, 1.2, 1.1]}}, "from_the_gas": {"about": "Of an ideal gas that is trapped at every collision, and then either leaves or takes this step, on 15 sites a nm². It assumes a free way to where the path begins, which may be a ready hole in the layer, so the real chance may be orders of magnitude lower.", "collisions_per_site_and_s_at_10_Pa": [5200.0, 4700.0, 4400.0], "log10_chance_per_collision_if_the_way_in_is_free": {"rev-vdW-DF2": [0.0, 0.0, 0.0], "r²SCAN+rVV10": [0.0, 0.0, 0.0], "optB88-vdW": [0.0, 0.0, 0.0], "RPBE": [-15.0, -13.4, -12.1], "range": [15.0, 13.4, 12.1], "range_without_RPBE": [0.0, 0.0, 0.0]}}}, "in_rev-vdW-DF2": {"apart": {"Ru(tmm)(CO)3*": "Ru to 5 Ru; C to 1 Ru (×4); C to 2 Ru; O to 1 Ru"}, "along_the_path": {"before": {"eV_against_the_top_on_the_structures_mesh": -1.12, "parting_Ru1–C2_Å": 2.21, "bonded": "Ru to 5 Ru; C to 1 Ru (×4); C to 2 Ru; O to 1 Ru"}, "top": {"eV_against_the_top_on_the_structures_mesh": 0.0, "parting_Ru1–C2_Å": 3.45, "bonded": "Ru to 5 Ru; C to 1 Ru (×4); O to 1 Ru"}, "after": {"eV_against_the_top_on_the_structures_mesh": -0.06, "parting_Ru1–C2_Å": 4.07, "bonded": "Ru to 5 Ru; C to 1 Ru (×4); O to 1 Ru"}}, "at_the_top": {"bonds_to_the_slab_Å": {"Ru1–Ru(s)": [2.66, 2.71, 2.74, 2.74, 2.81], "C6–Ru(s)": [2.19], "C9–Ru(s)": [2.13], "C14–Ru(s)": [2.25], "O15–Ru(s)": [2.28], "C16–Ru(s)": [2.13]}, "own_bonds_Å": {"C2–C5": 1.37, "C5–C6": 1.46, "C5–C9": 1.49, "Ru1–C12": 1.92, "C12–O13": 1.15, "Ru1–C14": 1.89, "C14–O15": 1.2, "Ru1–C16": 2.02, "C16–O17": 1.17}, "bader_charge_e": -0.41, "bader_charges_e": {"Ru1": 0.45, "C2": -0.04, "C5": -0.02, "C6": -0.16, "C9": -0.17, "C12": 0.92, "O13": -1.09, "C14": 0.7, "O15": -1.06, "C16": 0.78, "O17": -1.06}, "work_function_eV": {"the_layer_alone": 5.91, "with_it": 5.93}, "wavenumbers_cm-1": "82i 45 61 74 103 116 127 144 150 155 172 185 212 283 286 332 335 352 396 408 422 445 455 483 485 499 565 625 693 726 850 921 958 982 999 1062 1085 1275 1358 1381 1426 1509 1692 1839 1973 2943 2999 3003 3068 3070 3166", "to_the_nearest_spectators_Å": ["C9–O(l) 2.63", "H10–O(l) 2.66", "C16–O(l) 2.75"], "structure_Å": "Ru1 0.00 0.00 0.67; C2 0.29 2.21 3.31; H3 -0.70 2.29 3.76; H4 0.98 1.49 3.75; C5 0.67 3.07 2.32; C6 2.04 3.05 1.80; H7 2.72 2.33 2.27; H8 2.50 4.03 1.67; C9 -0.29 4.09 1.83; H10 -1.33 3.73 1.85; H11 -0.21 5.03 2.40; C12 -1.30 0.30 2.04; O13 -2.13 0.33 2.85; C14 -0.11 -1.88 0.81; O15 0.09 -2.97 1.27; C16 1.69 -0.17 1.76; O17 2.13 -0.40 2.82; Ru(s) -0.62 1.29 -1.66; Ru(s) 0.72 -1.12 -1.69; Ru(s) -1.91 -0.98 -0.90; Ru(s) 1.31 2.35 -0.15; Ru(s) 2.62 -0.04 -0.15; Ru(s) 0.13 4.70 -0.17; Ru(s) -0.59 -3.30 -0.88; O(l) 0.37 6.42 0.81; O(l) -2.76 4.70 -0.18; O(l) 4.22 -0.66 0.81"}}, "notes": ["The clean face's top is no saddle."], "doubts": ["Some of these results are doubtful; see the notes after them."], "notes_on_the_results": {"doubts": ["In rev-vdW-DF2 1 of 7 starts of Ru(tmm)(CO)3* didn't stay as they were. The lowest of those became Ru(tmm)(CO)2* + CO*, 0.33 eV above the given state, which may be short-lived.", "On PET-MAD 10 of 64 starts of Ru(tmm)(CO)3* on the clean face broke up, so it may split as it lands. Its state is only the lowest that stayed whole."]}, "run_times": ["a search for a fragment's layers with the learned potential PET-MAD (140 atoms): 4,876 s on 16 vCPUs (AMD EPYC).", "anneals by molecular dynamics, and relaxations with a learned potential, and not DFT (115 atoms): 141 s on one shared H100.", "relaxations with a learned potential, and not DFT (115 atoms): 2 s on one shared H100.", "rev-vdW-DF2 relaxation of a slab in our DFT code, 5 runs (115 atoms): 145 to 586 s each on 16 vCPUs (AMD EPYC, Intel Xeon).", "rev-vdW-DF2 single point on a slab in our DFT code, with a search for lower electronic states, 4 runs (115 to 132 atoms): 98 to 1,432 s each on 16 vCPUs (AMD EPYC, Intel Xeon).", "a search for a fragment's poses with the learned potential PET-MAD (117 atoms): 899 s on 16 vCPUs (AMD EPYC).", "a search for a step's saddles with the learned potential PET-MAD, 3 runs (117 to 132 atoms): 1,375 to 5,427 s each on 16 vCPUs (AMD EPYC, Intel Xeon).", "a search for a fragment's poses among spectators with the learned potential PET-MAD (132 atoms): 1,452 s on 16 vCPUs (AMD EPYC).", "rev-vdW-DF2 search for a saddle and its ends in our DFT code, with the learned potential PET-MAD choosing the steps, 2 runs (132 atoms): 4,541 to 5,177 s each on 16 vCPUs (AMD EPYC, Intel Xeon).", "r²SCAN+rVV10 single point on a slab in our DFT code, with a search for lower electronic states, 2 runs (115 to 132 atoms): 282 to 477 s each on 16 vCPUs (AMD EPYC).", "optB88-vdW single point on a slab in our DFT code, with a search for lower electronic states, 2 runs (115 to 132 atoms): 102 to 132 s each on 16 vCPUs (AMD EPYC, Intel Xeon).", "RPBE single point on a slab in our DFT code, with a search for lower electronic states, 2 runs (115 to 132 atoms): 58 to 81 s each on 16 vCPUs (AMD EPYC).", "rev-vdW-DF2 force constants of an adsorbate by finite differences in our DFT code, 3 runs (132 atoms): 1,735 to 5,103 s each on 16 vCPUs (AMD EPYC, Intel Xeon)."]}